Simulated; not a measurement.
{"formula": "Ag2NbO2(PO4)", "space_group": "C2/m", "property": "band gap", "method": {"name": "HSE06, without phonons or spin–orbit coupling, but for the values that name the coupling", "program": "dft"}, "notes": ["Coordinates of k are in the reciprocal axes of the conventional cell."], "values": {"band_gap_eV": 4.06, "gap_type": "indirect", "valence_top_at": "zone-boundary point k = (0.5, 0.5, 0)", "conduction_bottom_at": "Γ", "least_direct_gap_eV": 4.13, "least_direct_gap_at": "Γ", "band_gap_with_spin_orbit_eV": 4.0}, "structure": {"cell": {"a": 12.91, "b": 6.504, "c": 6.356, "beta": 87.28}, "sites": [["Ag", "8j", 0.1365, 0.2451, 0.1145], ["Nb", "4i", 0.387, 0, 0.408], ["P", "4i", 0.1512, 0, 0.6567], ["O", "4i", 0.0993, 0, 0.8761], ["O", "4i", 0.2709, 0, 0.6669], ["O", "4i", 0.3067, 0, 0.1871], ["O", "4i", 0.4782, 0, 0.705], ["O", "8j", 0.119, 0.1912, 0.5318]], "relaxed_in": "r²SCAN", "starting_structure": "a calculated one from the Open Quantum Materials Database"}, "ground_state": {"method": "r²SCAN", "program": "dft", "energy_above_hull_meV_per_atom": 26, "band_gap_eV": 2.78, "magnetic_order": "none"}, "notes_on_the_results": {"notes": ["The gap with spin–orbit coupling is HSE06's, less the 0.06 eV that the coupling takes from the gap in r²SCAN on this structure."], "on_the_method": {"known_error": "In our tests on 35 oxides of early transition metals to which it gave over 4 eV, HSE06's gap was always wider than the measured one, mostly an edge of absorption, by 1.0 eV on average."}}, "run_times": {"this_property": ["HSE06 single point with band energies (20 atoms, 36 k-points, bands at 5 k-points): 50 s on 16 vCPUs (AMD EPYC).", "r²SCAN+SOC single point with band energies (20 atoms, 36 k-points, with a search for the band edges over many further k-points): 18 s on 16 vCPUs (AMD EPYC).", "Together these used 18 vCPU-minutes.", "Of these, the runs added for a study of the band edges with spin–orbit coupling (methods run: r²SCAN+SOC) used 4.8 vCPU-minutes.", "A calculation may also rest on runs that weren't added for it."]}}